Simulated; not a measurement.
{"material": "amorphous SiO₂/largely crystalline HfO₂ with an oxide layer of 75% Nb and 25% Sn", "family": "dipole layers between amorphous silica and largely crystalline hafnia", "design": {"dopant": "Nb", "codopant": "Sn", "share": 25}, "added_cations_1e14_per_cm2": {"Nb": 5.44, "Sn": 1.81}, "method": "Learned potentials made this structure. NEP89 quenched the two films, and PET-MAD relaxed them, and then, with every mass set to 25 u, melted the middle of the stack at 5000 K, held it at 3200 K for 4.5 ps, cooled it to 1400 K in 9 ps and then to 100 K, and relaxed it. r²SCAN at 500 eV (PAW, Γ point, dipole correction) then relaxed it for up to 12 steps, towards 0.12 eV/Å. Atoms tagged 0 stayed where the potentials put them, and those tagged 2 moved as one body. The undoped stacks' and crystalline oxides' values were calculated beforehand in the DFT code, with the same PAW files. A threshold shift is the vacuum step of a blank, which is the same stack with a layer of HfO₂, less this stack's.", "check_against_measurements": "This method missed its check: for six elements, differences between mean shifts were 0.32 V off, where 0.25 was allowed and predicting no change gives 0.44. That supports a large change's direction, and not its size. The other quantities are unchecked. No measured shift was compared for Nb. No measured shift was compared for Sn.", "limits": "There is no silicon channel, gate metal or fixed charge, and the layer was put at the interface by hand. The potentials have no explicit long-range electrostatics. PET-MAD's energies favour large dipoles more than r²SCAN's do, so it probably exaggerates differences between layers. The slab's free faces can set its gap. The melt's height is fixed by an assumed volume for each oxide, which the added thickness mostly repeats.", "note": "This is one small glass. Its step scatters from glass to glass by 0.6 to 1.2 V, depending on the layer, so only the mean of many is a prediction. A state's shares are as the DFT code divides it among the atoms, and another division would give other shares.", "zero_of_the_shifts": "The blank only adds HfO₂ to HfO₂, which should shift nothing, yet its vacuum step lies 0.26 ± 0.05 V from that of the stack with no layer, for an unknown cause. So the zero of these shifts is unsure by about that much, and those from the blank were mostly more negative than the measured ones. This layer's mean shift is negative from the blank and positive from the stack with no layer, so the calculation doesn't show which way it moves a threshold.", "threshold_shift_of_all_cells_V": {"mean": -0.261, "standard_error": 0.077, "cells": 123, "mean_from_the_stack_with_no_layer": 0.012}, "r2SCAN": {"vacuum_step_hafnia_less_silica_eV": -0.555, "slab_gap_eV": 2.549, "highest_filled_state_shares": {"O": 0.95, "Si": 0.0, "Hf": 0.04, "Nb": 0.0, "Sn": 0.0}, "lowest_empty_state_shares": {"O": 0.42, "Si": 0.02, "Hf": 0.01, "Nb": 0.32, "Sn": 0.24}, "threshold_shift_V": -1.067, "largest_force_left_eV_per_angstrom": 0.103, "dopants": {"Nb": {"effective_coordination_number": 4.74, "oxygen_bond_angstrom": 1.921, "share_of_its_oxygens_on_Si": 0.07, "share_of_its_oxygens_on_Hf": 0.74}, "Sn": {"effective_coordination_number": 4.31, "oxygen_bond_angstrom": 1.974, "share_of_its_oxygens_on_Si": 0.33, "share_of_its_oxygens_on_Hf": 0.33}}, "Si_O_Si_bridges": 45, "oxygens_on_one_Si": 6, "O_O_bonds": 0}, "structure_from_the_learned_potentials": {"cell_angstrom": [10.5, 10.5, 30.0], "elements": "O Si O Si O O O Si Si Si Si O O O O O O O Si O O O O O O O O Si Si O O O Si Si Si Si O O O O O Si O Si Si O O Si O O O Si Si Si O O Si O O O O O O O O O O Si Si O O Si O O O O Hf O Hf O Hf O O O O O O O Hf O O O O Hf O Hf Hf Hf Hf Hf O O O O O O O O Hf Hf O O O O O O O O Hf Hf O O Hf O Hf O O Hf O Hf O Hf O O Hf O Hf O Hf Hf O Hf O O Nb O O Nb O O O O Sn O O Nb Nb O O O O O O O Nb Sn O Nb O O O", "tags": "111000110111011110001100110111010010110011110001111000000001000001000001122112111111121221121221221122221211112111222112122222222112112122121122111111111111111111111111111", "positions_angstrom": [[8.314, 4.203, 11.944], [2.776, 1.388, 12.577], [7.01, 2.453, 10.338], [8.991, 2.382, 6.548], [5.299, 9.043, 7.448], [9.316, 6.219, 5.463], [2.196, 0.06, 13.333], [9.678, 1.198, 11.212], [4.609, 7.704, 8.031], [1.213, 3.565, 11.306], [5.376, 2.305, 13.975], [1.705, 9.729, 9.79], [9.418, 9.768, 7.81], [0.125, 2.459, 10.843], [6.882, 5.576, 9.735], [3.715, 8.389, 13.649], [4.253, 5.189, 9.808], [3.86, 3.095, 8.336], [1.38, 1.75, 6.908], [6.755, 5.609, 5.455], [0.966, 9.788, 17.064], [4.905, 7.622, 9.614], [10.026, 8.776, 5.462], [5.055, 3.831, 6.196], [6.365, 2.987, 12.907], [8.901, 0.758, 9.868], [8.08, 2.36, 7.902], [5.462, 6.187, 10.203], [9.445, 5.309, 11.77], [9.032, 6.443, 12.908], [10.437, 7.407, 7.66], [8.577, 1.647, 12.304], [5.292, 5.45, 6.129], [2.692, 6.386, 6.48], [2.506, 0.597, 9.51], [8.342, 5.941, 9.088], [5.644, 6.408, 11.779], [9.485, 5.635, 10.173], [0.071, 2.704, 6.821], [8.96, 0.892, 5.844], [2.009, 4.061, 9.997], [2.191, 8.933, 13.533], [4.942, 4.602, 18.866], [0.76, 9.216, 10.992], [9.948, 10.167, 6.312], [8.339, 5.241, 7.648], [8.464, 3.611, 5.63], [7.621, 1.47, 9.174], [0.026, 10.452, 11.746], [1.493, 8.362, 12.154], [4.274, 1.591, 13.04], [4.161, 2.634, 6.814], [5.199, 0.071, 7.963], [8.218, 5.172, 6.028], [0.951, 0.298, 6.309], [2.693, 2.35, 6.142], [10.4, 7.28, 6.029], [2.547, 5.174, 7.573], [3.906, 0.121, 8.941], [10.177, 8.388, 10.162], [8.208, 7.57, 8.929], [5.4, 6.366, 7.496], [3.919, 6.022, 5.445], [6.625, 0.3, 8.67], [1.715, 1.569, 8.471], [2.742, 1.233, 10.963], [4.995, 1.237, 6.836], [9.597, 8.398, 8.66], [3.162, 4.442, 8.9], [3.12, 7.67, 7.374], [1.366, 6.71, 5.628], [7.528, 2.81, 11.85], [5.219, 2.63, 20.892], [1.768, 9.662, 24.55], [1.769, 6.165, 24.555], [0.982, 2.724, 17.186], [3.849, 4.318, 20.487], [1.766, 2.662, 24.551], [6.508, 9.448, 19.025], [0.063, 2.871, 20.934], [4.056, 0.942, 20.367], [5.361, 6.104, 20.845], [2.743, 2.549, 20.635], [2.046, 2.905, 12.588], [3.722, 2.517, 17.202], [4.173, 4.415, 22.541], [10.328, 8.085, 18.679], [9.423, 4.42, 22.54], [2.919, 7.913, 24.126], [7.982, 9.537, 20.544], [3.604, 10.472, 16.142], [9.426, 7.912, 22.541], [2.3, 4.428, 19.019], [2.915, 0.913, 24.123], [6.694, 0.915, 22.738], [1.344, 6.19, 19.217], [0.333, 9.663, 23.021], [5.584, 6.164, 23.025], [3.828, 7.965, 20.442], [9.106, 7.858, 20.353], [9.42, 0.919, 22.538], [1.448, 4.415, 22.736], [9.459, 9.667, 24.489], [9.457, 2.667, 24.491], [7.967, 6.158, 20.676], [9.461, 6.164, 24.497], [7.662, 7.668, 18.803], [8.154, 2.637, 20.333], [1.238, 9.716, 19.23], [9.081, 4.472, 20.472], [6.698, 4.416, 22.735], [3.197, 5.067, 16.138], [6.155, 2.588, 17.19], [5.064, 0.46, 18.665], [4.169, 0.914, 22.541], [7.02, 6.164, 24.554], [4.21, 9.665, 24.499], [2.355, 7.939, 18.906], [4.923, 4.301, 16.884], [8.165, 0.915, 24.123], [10.304, 4.532, 18.8], [4.21, 6.162, 24.494], [8.169, 7.914, 24.125], [1.453, 7.914, 22.735], [2.916, 4.412, 24.125], [7.017, 2.666, 24.552], [6.7, 7.913, 22.737], [5.58, 2.666, 23.025], [7.019, 9.663, 24.551], [9.036, 0.775, 20.484], [10.45, 0.936, 19.149], [5.581, 9.663, 23.026], [7.618, 4.514, 18.888], [0.015, 9.554, 20.889], [0.33, 2.665, 23.022], [6.351, 6.752, 14.421], [8.167, 4.415, 24.124], [1.444, 0.914, 22.734], [1.224, 2.662, 19.303], [0.332, 6.165, 23.025], [5.31, 9.663, 20.865], [10.296, 4.292, 16.722], [4.175, 7.92, 22.544], [4.207, 2.664, 24.493], [6.421, 6.174, 19.116], [6.603, 9.556, 17.022], [3.225, 5.386, 13.338], [7.631, 2.627, 18.324], [6.164, 5.838, 17.178], [8.898, 2.862, 17.043], [0.447, 4.794, 12.043], [0.784, 4.48, 14.96], [5.466, 0.562, 16.631], [2.344, 2.24, 14.96], [2.769, 9.759, 20.608], [0.352, 8.125, 16.473], [2.458, 1.36, 16.663], [4.757, 3.542, 14.842], [1.324, 8.367, 14.818], [5.177, 7.797, 18.961], [0.721, 6.335, 17.022], [8.684, 5.191, 15.57], [6.086, 1.194, 14.871], [9.135, 7.977, 15.605], [2.565, 4.155, 14.651], [4.646, 6.711, 13.385], [0.05, 6.22, 20.804], [8.204, 6.619, 14.628], [2.384, 0.933, 18.706], [7.73, 0.787, 18.774], [2.8, 6.191, 20.694]]}, "structure_after_r2SCAN": {"cell_angstrom": [10.5, 10.5, 30.0], "elements": "O Si O Si O O O Si Si Si Si O O O O O O O Si O O O O O O O O Si Si O O O Si Si Si Si O O O O O Si O Si Si O O Si O O O Si Si Si O O Si O O O O O O O O O O Si Si O O Si O O O O Hf O Hf O Hf O O O O O O O Hf O O O O Hf O Hf Hf Hf Hf Hf O O O O O O O O Hf Hf O O O O O O O O Hf Hf O O Hf O Hf O O Hf O Hf O Hf O O Hf O Hf O Hf Hf O Hf O O Nb O O Nb O O O O Sn O O Nb Nb O O O O O O O Nb Sn O Nb O O O", "tags": "111000110111011110001100110111010010110011110001111000000001000001000001122112111111121221121221221122221211112111222112122222222112112122121122111111111111111111111111111", "positions_angstrom": [[8.379, 4.232, 11.891], [2.819, 1.478, 12.566], [7.014, 2.472, 10.325], [8.991, 2.382, 6.548], [5.299, 9.043, 7.448], [9.316, 6.219, 5.463], [2.235, 0.146, 13.308], [9.675, 1.227, 11.222], [4.609, 7.704, 8.031], [1.217, 3.606, 11.289], [5.409, 2.42, 13.931], [1.689, 9.776, 9.799], [9.418, 9.768, 7.81], [0.136, 2.478, 10.867], [6.888, 5.573, 9.741], [3.8, 8.512, 13.549], [4.262, 5.179, 9.8], [3.86, 3.095, 8.336], [1.38, 1.75, 6.908], [6.755, 5.609, 5.455], [0.988, 9.89, 17.002], [4.903, 7.615, 9.611], [10.026, 8.776, 5.462], [5.055, 3.831, 6.196], [6.395, 3.115, 12.871], [8.912, 0.784, 9.869], [8.08, 2.36, 7.902], [5.465, 6.182, 10.204], [9.481, 5.366, 11.73], [9.056, 6.529, 12.822], [10.437, 7.407, 7.66], [8.562, 1.682, 12.298], [5.292, 5.45, 6.129], [2.692, 6.386, 6.48], [2.518, 0.622, 9.52], [8.342, 5.941, 9.088], [5.644, 6.412, 11.774], [9.525, 5.651, 10.125], [0.071, 2.704, 6.821], [8.96, 0.892, 5.844], [1.984, 4.083, 9.959], [2.26, 9.019, 13.501], [4.905, 4.756, 18.789], [0.752, 9.251, 10.998], [9.948, 10.167, 6.312], [8.339, 5.241, 7.648], [8.464, 3.611, 5.63], [7.622, 1.476, 9.176], [0.001, 10.47, 11.761], [1.525, 8.427, 12.149], [4.328, 1.687, 12.986], [4.161, 2.634, 6.814], [5.199, 0.071, 7.963], [8.218, 5.172, 6.028], [0.951, 0.298, 6.309], [2.693, 2.35, 6.142], [10.4, 7.28, 6.029], [2.547, 5.174, 7.573], [3.906, 0.121, 8.941], [10.183, 8.405, 10.16], [8.208, 7.57, 8.929], [5.4, 6.366, 7.496], [3.919, 6.022, 5.445], [6.625, 0.3, 8.67], [1.715, 1.569, 8.471], [2.774, 1.284, 10.95], [4.995, 1.237, 6.836], [9.597, 8.398, 8.66], [3.162, 4.442, 8.9], [3.12, 7.67, 7.374], [1.366, 6.71, 5.628], [7.548, 2.869, 11.824], [5.177, 2.735, 20.798], [1.701, 9.758, 24.476], [1.702, 6.26, 24.481], [0.975, 2.832, 17.099], [3.809, 4.422, 20.41], [1.699, 2.757, 24.477], [6.48, 9.523, 18.958], [0.023, 2.984, 20.851], [4.024, 1.047, 20.292], [5.318, 6.197, 20.777], [2.7, 2.645, 20.561], [2.092, 2.988, 12.545], [3.695, 2.672, 17.156], [4.106, 4.51, 22.467], [10.326, 8.173, 18.6], [9.356, 4.516, 22.466], [2.852, 8.009, 24.052], [7.939, 9.632, 20.484], [3.622, 10.619, 16.051], [9.359, 8.008, 22.468], [2.267, 4.53, 18.956], [2.848, 1.008, 24.049], [6.627, 1.011, 22.664], [1.319, 6.292, 19.161], [0.266, 9.758, 22.947], [5.517, 6.26, 22.951], [3.8, 8.066, 20.364], [9.076, 7.956, 20.28], [9.353, 1.014, 22.464], [1.381, 4.51, 22.662], [9.392, 9.762, 24.415], [9.39, 2.762, 24.417], [7.917, 6.252, 20.594], [9.394, 6.26, 24.423], [7.652, 7.772, 18.732], [8.129, 2.708, 20.241], [1.224, 9.822, 19.162], [9.045, 4.558, 20.396], [6.631, 4.511, 22.661], [3.241, 5.221, 16.078], [6.136, 2.692, 17.138], [5.051, 0.56, 18.591], [4.102, 1.009, 22.467], [6.953, 6.259, 24.48], [4.143, 9.761, 24.425], [2.347, 8.04, 18.82], [4.964, 4.438, 16.821], [8.098, 1.01, 24.049], [10.271, 4.645, 18.716], [4.143, 6.257, 24.42], [8.102, 8.009, 24.051], [1.386, 8.009, 22.661], [2.849, 4.507, 24.051], [6.95, 2.762, 24.478], [6.633, 8.008, 22.663], [5.513, 2.761, 22.951], [6.952, 9.758, 24.478], [9.011, 0.854, 20.406], [10.439, 1.036, 19.079], [5.514, 9.759, 22.952], [7.58, 4.582, 18.84], [-0.03, 9.645, 20.805], [0.263, 2.76, 22.948], [6.41, 6.899, 14.38], [8.1, 4.51, 24.05], [1.377, 1.009, 22.66], [1.197, 2.766, 19.236], [0.265, 6.261, 22.951], [5.264, 9.757, 20.782], [10.297, 4.396, 16.648], [4.108, 8.015, 22.47], [4.14, 2.759, 24.419], [6.418, 6.259, 19.068], [6.57, 9.631, 16.947], [3.241, 5.51, 13.276], [7.64, 2.698, 18.239], [6.214, 5.944, 17.108], [8.892, 2.972, 16.956], [0.479, 4.854, 12.014], [0.816, 4.585, 14.898], [5.476, 0.662, 16.566], [2.392, 2.359, 14.877], [2.73, 9.861, 20.535], [0.419, 8.215, 16.429], [2.468, 1.496, 16.604], [4.786, 3.663, 14.784], [1.435, 8.444, 14.798], [5.164, 7.882, 18.891], [0.751, 6.412, 16.964], [8.701, 5.282, 15.454], [6.131, 1.314, 14.825], [9.23, 8.081, 15.519], [2.602, 4.285, 14.615], [4.693, 6.8, 13.387], [-0.004, 6.313, 20.731], [8.265, 6.747, 14.556], [2.375, 1.041, 18.63], [7.747, 0.857, 18.664], [2.756, 6.3, 20.627]]}, "run_times": ["melt and quench of 2 cells with the learned potential PET-MAD, 64 runs (171 atoms): 3,361 to 6,929 s each on 4 vCPUs (AMD EPYC, Intel Xeon).", "r²SCAN relaxation, 128 runs (171 atoms): 155 to 892 s each on 16 vCPUs (AMD EPYC, Intel Xeon).", "HSE06 single point, 4 runs (171 atoms): 633 to 824 s each on 16 vCPUs (AMD EPYC, Intel Xeon)."]}